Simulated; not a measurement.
{"material": "amorphous SiO₂/largely crystalline HfO₂ with an oxide layer of 75% Be and 25% Ce", "family": "dipole layers between amorphous silica and largely crystalline hafnia", "design": {"dopant": "Be", "codopant": "Ce", "share": 25}, "added_cations_1e14_per_cm2": {"Be": 5.44, "Ce": 1.81}, "method": "Learned potentials made this structure. NEP89 quenched the two films, and PET-MAD relaxed them, and then, with every mass set to 25 u, melted the middle of the stack at 5000 K, held it at 3200 K for 4.5 ps, cooled it to 1400 K in 9 ps and then to 100 K, and relaxed it. r²SCAN at 500 eV (PAW, Γ point, dipole correction) then relaxed it for up to 12 steps, towards 0.12 eV/Å. Atoms tagged 0 stayed where the potentials put them, and those tagged 2 moved as one body. The undoped stacks' and crystalline oxides' values were calculated beforehand in the DFT code, with the same PAW files. A threshold shift is the vacuum step of a blank, which is the same stack with a layer of HfO₂, less this stack's.", "check_against_measurements": "This method missed its check: for six elements, differences between mean shifts were 0.32 V off, where 0.25 was allowed and predicting no change gives 0.44. That supports a large change's direction, and not its size. The other quantities are unchecked. No measured shift was compared for Be. No measured shift was compared for Ce.", "limits": "There is no silicon channel, gate metal or fixed charge, and the layer was put at the interface by hand. The potentials have no explicit long-range electrostatics. PET-MAD's energies favour large dipoles more than r²SCAN's do, so it probably exaggerates differences between layers. The slab's free faces can set its gap. The melt's height is fixed by an assumed volume for each oxide, which the added thickness mostly repeats.", "note": "This is one small glass. Its step scatters from glass to glass by 0.6 to 1.2 V, depending on the layer, so only the mean of many is a prediction. A state's shares are as the DFT code divides it among the atoms, and another division would give other shares.", "zero_of_the_shifts": "The blank only adds HfO₂ to HfO₂, which should shift nothing, yet its vacuum step lies 0.26 ± 0.05 V from that of the stack with no layer, for an unknown cause. So the zero of these shifts is unsure by about that much, and those from the blank were mostly more negative than the measured ones. This layer's mean shift is negative from the blank and positive from the stack with no layer, so the calculation doesn't show which way it moves a threshold.", "threshold_shift_of_all_cells_V": {"mean": -0.1, "standard_error": 0.067, "cells": 124, "mean_from_the_stack_with_no_layer": 0.153}, "r2SCAN": {"vacuum_step_hafnia_less_silica_eV": -1.564, "slab_gap_eV": 1.434, "highest_filled_state_shares": {"O": 0.95, "Si": 0.03, "Hf": 0.0, "Be": 0.02, "Ce": 0.0}, "lowest_empty_state_shares": {"O": 0.05, "Si": 0.0, "Hf": 0.01, "Be": 0.0, "Ce": 0.94}, "threshold_shift_V": 0.298, "largest_force_left_eV_per_angstrom": 0.083, "dopants": {"Be": {"effective_coordination_number": 2.89, "oxygen_bond_angstrom": 1.533, "share_of_its_oxygens_on_Si": 0.44, "share_of_its_oxygens_on_Hf": 0.69}, "Ce": {"effective_coordination_number": 6.76, "oxygen_bond_angstrom": 2.33, "share_of_its_oxygens_on_Si": 0.17, "share_of_its_oxygens_on_Hf": 0.92}}, "Si_O_Si_bridges": 41, "oxygens_on_one_Si": 14, "O_O_bonds": 0}, "structure_from_the_learned_potentials": {"cell_angstrom": [10.5, 10.5, 28.0], "elements": "O O Si O O O O O O Si Si O Si Si Si O O O Si O O O Si O O O Si Si O O Si O O O Si O Si O O Si O O O O O Si O Si O Si Si O O Si Si Si O O O O O Si O O O O Si Si O O O O Hf O O Hf Hf O O Hf O O O Hf O O O O O O O O O Hf O O O Hf Hf O O Hf O Hf O O Hf O Hf O Hf O O O Hf O Hf Hf O O O O O Hf Hf O Hf Hf Hf Hf O O O O O O Hf O O O O Hf O O Be O O Be O Ce O O Ce O O Be O O Be O Be Be", "tags": "011110111000001011111011111000010110111000100010011000110110111011010101211221211111222112112222112221111222212121111222221121121111112211222222111111111111111111", "positions_angstrom": [[4.499, 5.243, 8.063], [1.515, 2.052, 9.876], [9.037, 7.175, 12.011], [8.883, 6.877, 13.593], [2.851, 5.756, 12.798], [5.368, 9.921, 7.893], [9.148, 8.891, 15.607], [0.88, 9.935, 10.069], [9.69, 5.911, 11.12], [0.792, 3.009, 8.713], [7.914, 2.068, 6.439], [8.447, 5.785, 8.572], [2.76, 0.124, 5.699], [0.438, 2.083, 5.928], [9.053, 6.647, 9.766], [2.792, 8.955, 5.285], [3.657, 5.174, 16.977], [10.24, 7.691, 9.33], [3.848, 2.825, 11.434], [7.971, 7.464, 10.753], [1.846, 7.596, 11.0], [0.823, 3.657, 5.544], [3.124, 6.96, 11.73], [5.938, 0.863, 9.901], [10.097, 8.423, 11.917], [3.821, 8.074, 12.686], [0.789, 0.875, 10.835], [3.788, 9.513, 8.086], [1.086, 4.467, 7.995], [6.609, 2.054, 5.434], [2.963, 7.455, 6.116], [4.001, 6.379, 10.489], [4.731, 3.863, 5.809], [9.718, 3.5, 12.407], [4.542, 5.107, 9.658], [4.02, 1.155, 5.28], [6.637, 4.123, 11.354], [1.524, 7.271, 14.479], [5.158, 9.582, 14.602], [8.201, 5.135, 7.115], [9.337, 1.757, 5.686], [6.716, 5.608, 6.546], [7.731, 3.115, 10.756], [8.079, 3.522, 7.143], [2.84, 0.066, 7.318], [6.01, 0.874, 8.308], [6.084, 4.904, 10.063], [5.057, 2.26, 5.966], [9.622, 5.495, 6.345], [9.307, 2.884, 10.927], [4.746, 0.064, 10.699], [3.342, 8.028, 7.593], [1.396, 0.926, 5.238], [5.08, 5.308, 6.534], [2.245, 8.504, 15.318], [8.884, 3.289, 13.804], [7.493, 1.018, 7.63], [9.713, 1.322, 10.892], [7.067, 5.095, 12.518], [1.676, 6.366, 6.133], [5.439, 3.126, 12.005], [5.221, 8.795, 13.145], [9.994, 3.507, 9.589], [4.261, 6.503, 5.735], [3.794, 9.637, 9.736], [3.77, 3.744, 10.09], [0.707, 5.04, 6.482], [0.546, 8.442, 10.568], [0.707, 1.94, 7.511], [5.484, 9.842, 11.93], [5.08, 1.998, 7.579], [3.799, 1.235, 11.243], [8.994, 4.734, 21.222], [9.494, 7.514, 18.539], [6.819, 7.359, 16.035], [3.742, 2.147, 22.328], [7.242, 2.148, 22.33], [1.758, 7.313, 18.596], [5.491, 6.096, 22.703], [5.638, 8.904, 16.525], [8.779, 2.238, 18.713], [5.501, 10.274, 19.132], [5.063, 5.226, 14.665], [5.335, 3.682, 17.435], [0.238, 8.87, 20.946], [8.995, 3.292, 22.752], [3.742, 8.87, 20.944], [1.258, 0.659, 12.335], [9.232, 10.161, 19.204], [3.746, 6.148, 20.744], [2.055, 4.848, 19.093], [10.104, 5.876, 16.578], [7.236, 8.868, 20.945], [8.987, 9.982, 21.23], [7.24, 6.15, 20.744], [8.988, 0.848, 22.702], [1.832, 10.157, 19.079], [0.217, 5.841, 18.535], [5.49, 9.986, 21.233], [7.246, 3.62, 20.936], [1.991, 3.289, 22.746], [0.364, 8.992, 18.303], [4.034, 10.241, 16.944], [3.76, 0.977, 15.291], [6.962, 4.962, 17.04], [0.242, 6.15, 20.743], [5.495, 4.736, 21.221], [5.491, 0.851, 22.709], [0.239, 7.393, 22.333], [3.904, 2.3, 16.86], [3.74, 7.394, 22.332], [5.169, 7.643, 18.16], [8.986, 8.538, 22.757], [2.096, 2.133, 18.83], [3.634, 6.398, 18.61], [6.314, 7.651, 13.284], [6.84, 6.043, 14.318], [0.24, 2.146, 22.326], [1.99, 6.094, 22.699], [3.744, 3.618, 20.934], [1.99, 0.847, 22.7], [0.238, 0.899, 20.743], [7.616, 2.348, 13.555], [7.091, 1.049, 18.57], [7.237, 7.394, 22.334], [1.916, 1.685, 14.789], [0.101, 1.432, 18.709], [1.99, 9.981, 21.228], [3.244, 5.774, 15.032], [10.091, 7.312, 15.198], [8.315, 4.554, 14.73], [5.393, 2.293, 18.918], [10.206, 0.262, 17.117], [10.006, 2.788, 14.913], [3.748, 0.899, 20.745], [1.99, 8.537, 22.755], [3.798, 0.963, 18.591], [6.925, 2.416, 16.944], [7.238, 0.9, 20.746], [0.242, 3.619, 20.932], [5.487, 8.541, 22.762], [1.994, 4.733, 21.221], [8.991, 6.096, 22.701], [5.493, 3.294, 22.747], [1.778, 3.518, 18.356], [2.439, 9.869, 14.494], [7.292, 10.125, 17.041], [1.606, 0.554, 13.753], [3.6, 7.718, 15.811], [7.275, 6.586, 18.415], [2.679, 3.17, 12.417], [1.834, 4.342, 14.616], [8.778, 3.669, 16.86], [5.311, 5.043, 19.048], [0.372, 3.501, 17.734], [2.215, 4.383, 13.08], [1.087, 8.592, 16.448], [5.025, 1.853, 14.22], [1.084, 2.964, 14.838], [8.914, 5.0, 19.032], [8.842, 10.034, 16.522], [6.121, 2.352, 13.369]]}, "structure_after_r2SCAN": {"cell_angstrom": [10.5, 10.5, 28.0], "elements": "O O Si O O O O O O Si Si O Si Si Si O O O Si O O O Si O O O Si Si O O Si O O O Si O Si O O Si O O O O O Si O Si O Si Si O O Si Si Si O O O O O Si O O O O Si Si O O O O Hf O O Hf Hf O O Hf O O O Hf O O O O O O O O O Hf O O O Hf Hf O O Hf O Hf O O Hf O Hf O Hf O O O Hf O Hf Hf O O O O O Hf Hf O Hf Hf Hf Hf O O O O O O Hf O O O O Hf O O Be O O Be O Ce O O Ce O O Be O O Be O Be Be", "tags": "011110111000001011111011111000010110111000100010011000110110111011010101211221211111222112112222112221111222212121111222221121121111112211222222111111111111111111", "positions_angstrom": [[4.499, 5.243, 8.063], [1.484, 2.064, 9.871], [8.928, 7.279, 11.986], [8.734, 7.056, 13.579], [2.563, 5.736, 12.62], [5.368, 9.921, 7.893], [8.905, 8.55, 16.218], [0.739, 9.982, 9.915], [9.601, 5.985, 11.159], [0.792, 3.009, 8.713], [7.914, 2.068, 6.439], [8.447, 5.785, 8.572], [2.76, 0.124, 5.699], [0.438, 2.083, 5.928], [8.986, 6.672, 9.766], [2.792, 8.955, 5.285], [3.357, 5.118, 16.757], [10.171, 7.695, 9.302], [3.771, 2.849, 11.39], [7.881, 7.511, 10.71], [1.784, 7.755, 10.961], [0.823, 3.657, 5.544], [2.986, 6.972, 11.657], [5.924, 0.844, 9.908], [9.998, 8.519, 11.854], [3.748, 7.929, 12.738], [0.667, 0.89, 10.727], [3.788, 9.513, 8.086], [1.086, 4.467, 7.995], [6.609, 2.054, 5.434], [2.963, 7.455, 6.116], [3.87, 6.422, 10.419], [4.731, 3.863, 5.809], [9.629, 3.525, 12.338], [4.472, 5.146, 9.645], [4.02, 1.155, 5.28], [6.554, 4.189, 11.352], [1.38, 7.249, 14.368], [4.897, 9.616, 14.603], [8.201, 5.135, 7.115], [9.337, 1.757, 5.686], [6.716, 5.608, 6.546], [7.651, 3.204, 10.711], [8.079, 3.522, 7.143], [2.84, 0.066, 7.318], [6.01, 0.874, 8.308], [6.002, 5.002, 10.094], [5.057, 2.26, 5.966], [9.622, 5.495, 6.345], [9.222, 2.925, 10.851], [4.7, 0.074, 10.689], [3.342, 8.028, 7.593], [1.396, 0.926, 5.238], [5.08, 5.308, 6.534], [2.077, 8.529, 15.171], [8.751, 3.357, 13.707], [7.493, 1.018, 7.63], [9.596, 1.358, 10.789], [6.965, 5.162, 12.526], [1.676, 6.366, 6.133], [5.347, 3.184, 11.978], [5.078, 8.793, 13.182], [9.976, 3.542, 9.555], [4.261, 6.503, 5.735], [3.755, 9.65, 9.727], [3.705, 3.773, 10.053], [0.707, 5.04, 6.482], [0.448, 8.515, 10.502], [0.707, 1.94, 7.511], [5.338, 9.818, 11.955], [5.08, 1.998, 7.579], [3.768, 1.26, 11.213], [8.555, 4.58, 21.01], [9.075, 7.316, 18.525], [6.42, 7.374, 16.117], [3.304, 1.994, 22.115], [6.804, 1.994, 22.117], [1.326, 7.202, 18.327], [5.053, 5.943, 22.49], [5.194, 8.925, 16.632], [8.404, 2.138, 18.596], [5.095, 10.12, 18.831], [4.83, 5.318, 14.43], [4.973, 3.622, 17.242], [-0.2, 8.717, 20.734], [8.556, 3.138, 22.539], [3.303, 8.716, 20.73], [1.122, 0.619, 12.207], [8.776, 10.012, 18.955], [3.308, 5.994, 20.531], [1.688, 4.732, 18.884], [9.948, 5.83, 16.404], [6.798, 8.715, 20.732], [8.548, 9.829, 21.017], [6.802, 5.996, 20.531], [8.549, 0.694, 22.489], [1.278, 10.053, 18.849], [-0.169, 5.7, 18.378], [5.051, 9.832, 21.02], [6.808, 3.466, 20.723], [1.553, 3.136, 22.533], [-0.162, 8.849, 18.009], [3.538, 10.209, 16.768], [3.545, 0.967, 15.099], [6.589, 4.898, 16.71], [-0.196, 5.997, 20.53], [5.056, 4.582, 21.008], [5.052, 0.698, 22.496], [-0.2, 7.239, 22.12], [3.53, 2.263, 16.705], [3.302, 7.24, 22.12], [4.78, 7.539, 18.158], [8.548, 8.384, 22.544], [1.718, 2.048, 18.682], [3.211, 6.302, 18.408], [6.25, 7.737, 13.375], [6.643, 6.056, 14.35], [-0.198, 1.993, 22.113], [1.551, 5.94, 22.486], [3.306, 3.464, 20.721], [1.552, 0.694, 22.486], [-0.2, 0.746, 20.53], [7.464, 2.432, 13.513], [6.719, 0.994, 18.41], [6.798, 7.24, 22.121], [1.694, 1.659, 14.634], [-0.255, 1.315, 18.524], [1.551, 9.828, 21.014], [2.998, 5.796, 14.829], [9.966, 7.311, 15.16], [8.225, 4.638, 14.637], [5.007, 2.195, 18.75], [9.742, 0.328, 16.878], [9.816, 2.787, 14.824], [3.31, 0.746, 20.532], [1.552, 8.383, 22.542], [3.398, 0.927, 18.396], [6.568, 2.347, 16.805], [6.799, 0.746, 20.533], [-0.196, 3.466, 20.719], [5.049, 8.387, 22.548], [1.556, 4.58, 21.008], [8.552, 5.942, 22.488], [5.054, 3.14, 22.534], [1.402, 3.409, 18.154], [2.271, 9.836, 14.265], [6.89, 10.132, 16.864], [1.414, 0.52, 13.622], [3.37, 7.714, 15.766], [6.9, 6.48, 18.207], [2.578, 3.152, 12.354], [1.603, 4.328, 14.463], [8.428, 3.504, 16.687], [4.934, 4.919, 18.841], [-0.011, 3.388, 17.58], [1.984, 4.352, 12.929], [0.845, 8.71, 16.193], [4.874, 1.98, 14.227], [0.882, 2.952, 14.717], [8.476, 4.84, 18.771], [8.43, 9.97, 16.529], [5.965, 2.433, 13.34]]}, "run_times": ["melt and quench of 2 cells with the learned potential PET-MAD, 64 runs (162 atoms): 1,854 to 4,591 s each on 4 vCPUs (AMD EPYC, Intel Xeon).", "r²SCAN relaxation, 128 runs (162 atoms): 320 to 6,192 s each on 16 vCPUs (AMD EPYC, Intel Xeon).", "HSE06 single point, 4 runs (162 atoms): 455 to 1,738 s each on 16 vCPUs (AMD EPYC, Intel Xeon)."]}